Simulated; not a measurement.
{"material": "amorphous Ge₅₀Sb₂₀Te₃₀", "nominal_atomic_percent": {"Ge": 50.0, "Sb": 20.0, "Te": 30.0}, "how_its_cells_were_made": "A learned potential (a NEP) cooled 6 melts of about 100 atoms (starting temperature 1200 K) at 0.7 K/ps, under 0.3 GPa, and another, PET-MAD, annealed them. VASP, in r²SCAN+rVV10 without spin, then relaxed each glass's atoms and volume at 0 K. The melts were cooled under a load, which was chosen to bring six trial glasses near their measured densities. So fast a quench leaves more disorder than a real glass has, and the composition may really crystallise or unmix.", "cell": "Number 3 of 6. One cell's values scatter about the glass's.", "atoms_in_the_cell": {"Ge": 50, "Sb": 20, "Te": 30}, "structure": {"method": "A learned potential's quench, last relaxed in r²SCAN+rVV10 by our DFT code.", "cubic_cell_side_angstrom": 14.446, "positions_angstrom": {"Ge": [[0.55, 10.19, 0.98], [3.68, 1.62, 8.88], [7.93, 3.3, 10.8], [6.96, 6.74, 3.99], [12.44, 5.33, 1.72], [9.06, 6.62, 9.69], [5.33, 2.39, 4.42], [0.0, 6.5, 2.51], [14.05, 9.36, 13.28], [1.95, 3.82, 5.73], [10.87, 6.22, 3.38], [11.77, 8.44, 12.97], [0.36, 7.51, 9.28], [2.39, 14.09, 1.58], [9.43, 8.65, 6.45], [0.26, 3.8, 9.72], [8.05, 13.65, 14.42], [11.68, 13.5, 14.1], [11.84, 8.14, 6.55], [13.27, 10.75, 9.74], [9.55, 1.99, 12.14], [7.8, 11.16, 14.19], [0.77, 7.68, 11.77], [2.54, 2.11, 1.05], [12.42, 7.37, 8.81], [5.36, 6.65, 5.99], [0.98, 9.85, 8.8], [4.45, 4.32, 5.69], [3.68, 10.92, 13.28], [10.12, 10.23, 13.74], [10.26, 8.44, 2.32], [1.53, 5.71, 13.16], [14.02, 14.11, 13.45], [2.31, 1.54, 6.87], [12.95, 4.35, 11.62], [0.41, 12.77, 1.01], [7.18, 10.73, 4.24], [0.63, 0.12, 4.43], [12.14, 5.92, 5.44], [10.99, 4.03, 6.73], [11.75, 8.95, 10.55], [5.46, 13.53, 6.63], [1.94, 6.62, 0.98], [8.51, 8.66, 4.14], [2.78, 13.47, 3.92], [5.26, 11.2, 5.83], [4.01, 0.55, 5.36], [7.79, 14.24, 6.17], [8.59, 10.62, 7.81], [3.25, 10.46, 9.69]], "Sb": [[12.64, 10.61, 5.72], [3.64, 5.45, 2.69], [6.07, 13.86, 1.79], [2.86, 10.86, 4.54], [10.05, 0.32, 1.33], [8.63, 4.87, 2.89], [5.3, 3.58, 8.17], [4.32, 5.96, 9.67], [11.24, 5.12, 9.43], [1.83, 5.51, 8.33], [0.88, 11.35, 6.6], [12.94, 2.69, 2.09], [8.33, 3.05, 8.04], [1.1, 2.55, 3.39], [0.1, 0.04, 7.04], [11.31, 5.82, 13.71], [0.39, 6.11, 5.21], [3.73, 4.49, 12.11], [7.9, 14.28, 11.82], [14.08, 11.8, 12.03]], "Te": [[9.35, 2.79, 0.18], [13.31, 13.26, 3.08], [0.22, 3.52, 13.73], [2.92, 9.06, 1.14], [6.03, 2.02, 12.09], [8.85, 6.72, 0.64], [13.5, 2.87, 7.43], [4.97, 13.79, 9.16], [8.3, 6.35, 7.2], [12.01, 1.8, 11.29], [4.2, 13.66, 14.17], [5.25, 2.47, 1.79], [9.02, 12.58, 4.56], [6.2, 10.66, 12.18], [11.42, 2.33, 4.41], [6.01, 9.63, 7.77], [11.35, 11.38, 1.26], [2.21, 2.25, 11.05], [6.1, 10.8, 1.81], [5.7, 7.04, 1.67], [3.29, 8.47, 11.61], [3.24, 7.54, 4.61], [11.75, 12.01, 8.06], [10.5, 12.31, 12.02], [7.42, 5.76, 11.51], [13.87, 9.02, 3.05], [9.11, 0.33, 8.35], [7.91, 2.02, 4.74], [9.14, 9.27, 10.19], [2.25, 12.47, 11.23]]}}, "density": {"method": "The volume that VASP's r²SCAN+rVV10 gave after the learned potential's quench.", "known_error": "It was about 4% under the measured density in 32 chalcogenide glasses and films.", "g_per_cm3": 5.45}, "thermal_conductivity": {"method": "Calculated by the harmonic theory of Allen and Feldman, in r²SCAN+rVV10 without spin, by our plane-wave PAW DFT code. That relaxed the cell's atoms again at its volume, to 0.003 eV/Å, and found its force constants by perturbation theory, at 300 eV and Γ. They were interpolated to 4×4×4 wavevectors. The long-ranged forces of the Born charges are left out in this cell, where the filled and empty levels at that k-point, which may be a defect's, lie within 0.5 eV, and the levels there are smeared by 0.05 eV. A mode's diffusivity sums its couplings to the others by the heat flux, and we gave that sum's delta function a Gaussian's standard deviation of 0.39 meV, which is four spacings of the lower half of the modes. The modes have Bose–Einstein statistics, and the structure is frozen at every temperature. Anharmonicity, the long free paths of sound waves, any electrons' heat and a film's interfaces are left out.", "known_error": "It usually reads low, and it failed its check on changes. For about 35 chalcogenide glasses and films at room temperature, it gave a median of about 0.75 of the measured value, and 0.6 to 1.15 for eight in ten. Most bulk selenides read about 0.7, as did Ge₂Sb₂Te₅, the best-measured film, while one laboratory's films and two Te-rich glasses mostly read high. It followed the changes among bulk Ge–Ga–Se glasses, but among like tellurides it did worse than assuming none. Other temperatures are unchecked, and many such glasses soften or crystallise below 600 K.", "at_300_k_w_per_m_k": 0.167, "along_x_y_and_z_at_300_k_w_per_m_k": [0.183, 0.158, 0.16], "by_temperature_w_per_m_k": {"100 K": 0.153, "150 K": 0.161, "200 K": 0.165, "250 K": 0.166, "300 K": 0.167, "400 K": 0.168, "500 K": 0.168, "600 K": 0.169}}, "run_times": ["r²SCAN+rVV10 relaxation, perturbation theory and Allen–Feldman sums in our DFT code (100 atoms): 1,004 s on 16 vCPUs (AMD EPYC)."]}